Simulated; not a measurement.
{"formula": "C9H22ClNO6", "space_group": "P-1", "property": "orbital make-up of the electronic states", "method": {"name": "r²SCAN+rVV10, with Löwdin's projections of the states", "program": "our DFT code", "known_error": "In our tests on 61 crystals, our DFT code and VASP agreed within 0.05 eV on a centre and 1 point on a share nine times in ten, but another choice of orbitals often changes a share by 10 to 60% of itself, and typically moves a centre by 0.1 eV, or by 0.3 for an early metal's d and 0.7 for a metal's p."}, "notes": ["Our DFT code projects the states on free atoms' orbitals, made orthogonal by Löwdin's method, and our own script averages over energy, so counts and shares are approximate.", "A shell's centre is the mean energy of the middle 80% of its filled states, over all its element's atoms, and its marks are the means around their 10% and 90% points. Its count includes its share of the bonds, so a formally empty shell has one too.", "Energies are from the valence-band top, and states are counted down to −12 eV. A shell may have gaps between its marks, so its centre is a mean and needn't be a level. Weight in a distant band can pull a mark far out, and the centre too.", "The shares of the highest filled and the lowest empty state are means over any states that are degenerate with them. Those within 0.3 eV can differ, since a flatter band nearby can outweigh that state.", "The rest of the states lies in shells that aren't named, such as most elements' outer s, or in no orbital, as between the atoms.", "The remaining notes are on the crystal's structure and ground state.", "In a crystal of molecules, the gap in r²SCAN+rVV10 was typically 35 to 45% narrower than by G₀W₀ in our tests."], "caution": "Some of these results are doubtful; see the notes after them.", "structure": {"cell": {"a": 6.833, "b": 8.126, "c": 10.988, "alpha": 91.97, "beta": 102.68, "gamma": 90.72}, "sites": [["C", "2i", 0.0392, 0.4973, 0.2413], ["C", "2i", 0.0791, 0.8605, 0.6271], ["C", "2i", 0.0983, 0.2128, 0.1472], ["C", "2i", 0.1069, 0.2466, 0.3819], ["C", "2i", 0.1143, 0.8092, 0.9278], ["C", "2i", 0.167, 0.6197, 0.3344], ["C", "2i", 0.1813, 0.4882, 0.7581], ["C", "2i", 0.2447, 0.2664, 0.0691], ["C", "2i", 0.3, 0.1539, 0.4308], ["H", "2i", 0.0553, 0.527, 0.1478], ["H", "2i", 0.0919, 0.8768, 0.5303], ["H", "2i", 0.1001, 0.3484, 0.4478], ["H", "2i", 0.117, 0.9215, 0.9864], ["H", "2i", 0.1131, 0.7435, 0.312], ["H", "2i", 0.1443, 0.0929, 0.184], ["H", "2i", 0.1538, 0.5971, 0.4296], ["H", "2i", 0.196, 0.0576, 0.7239], ["H", "2i", 0.2144, 0.798, 0.673], ["H", "2i", 0.219, 0.8311, 0.8678], ["H", "2i", 0.225, 0.367, 0.7952], ["H", "2i", 0.2161, 0.3907, 0.0359], ["H", "2i", 0.2272, 0.1824, -0.013], ["H", "2i", 0.2828, 0.3529, 0.2808], ["H", "2i", 0.2725, 0.5797, 0.8209], ["H", "2i", 0.3008, 0.7088, 0.0588], ["H", "2i", 0.2947, 0.1101, 0.5232], ["H", "2i", 0.3128, 0.0469, 0.3703], ["H", "2i", 0.3562, 0.5245, 0.6434], ["H", "2i", 0.4098, 0.6957, 0.2794], ["H", "2i", 0.4732, 0.152, 0.1619], ["H", "2i", 0.5064, 0.3127, 0.5186], ["O", "2i", 0.0604, 0.0158, 0.6871], ["O", "2i", 0.1732, 0.6737, 0.0046], ["O", "2i", 0.2152, 0.4976, 0.6349], ["O", "2i", 0.3748, 0.6077, 0.3309], ["O", "2i", 0.4432, 0.2668, 0.1423], ["O", "2i", 0.4707, 0.2575, 0.4359], ["N", "2i", 0.1293, 0.3275, 0.2625], ["Cl", "2i", 0.4991, 0.8893, 0.1876]], "relaxed_in": "r²SCAN+rVV10", "starting_structure": "a measured one from the Crystallography Open Database"}, "values": {"filled_shells": {"C 2p": {"electrons_per_atom": 2.8, "centre_eV": -4.91, "lower_mark_eV": -8.6, "upper_mark_eV": -1.7}, "H 1s": {"electrons_per_atom": 0.6, "centre_eV": -5.24, "lower_mark_eV": -10.4, "upper_mark_eV": -1.3}, "O 2p": {"electrons_per_atom": 4.8, "centre_eV": -3.31, "lower_mark_eV": -7.9, "upper_mark_eV": -0.3}, "N 2p": {"electrons_per_atom": 3.4, "centre_eV": -6.6, "lower_mark_eV": -9.8, "upper_mark_eV": -2.6}, "Cl 3p": {"electrons_per_atom": 5.6, "centre_eV": -0.78, "lower_mark_eV": -1.9, "upper_mark_eV": -0.4}}, "shares_within_0.3_eV_of_the_valence_band_top_percent": {"O 2p": 66, "C 2p": 12, "H 1s": 10, "Cl 3p": 8, "N 2p": 1, "the rest": 2}, "shares_within_0.3_eV_of_the_conduction_band_bottom_percent": {"H 1s": 44, "C 2p": 19, "O 2p": 3, "the rest": 33}, "shares_of_the_highest_filled_state_percent": {"O 2p": 72, "C 2p": 10, "H 1s": 10, "Cl 3p": 4, "N 2p": 1, "the rest": 2}, "shares_of_the_lowest_empty_state_percent": {"H 1s": 48, "C 2p": 18, "O 2p": 2, "the rest": 32}}, "ground_state": {"method": "r²SCAN+rVV10", "program": "our DFT code", "energy_above_hull_meV_per_atom": 185, "magnetic_order": "none"}, "notes_on_the_results": {"notes": ["What a shell has below the lowest energy that is counted, as in the 2s bands of N, O and F, is left out, so its count can be short. That limit may run through a band here, so the marks and centres of H 1s may depend on it."]}, "run_times": {"this_property": ["Our DFT code, r²SCAN+rVV10 single point with density of states (78 atoms, 36 k-points, 378-point k-mesh for the density of states): 2.7 min on 16 vCPUs (AMD EPYC)."]}}